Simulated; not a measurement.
{"formula": "Y3NbAl8", "space_group": "R3m", "property": "optical response and colour of a metal", "method": {"name": "r²SCAN", "program": "dft", "known_error": "In our tests on 21 metals, its reflectance near 633 nm missed the measured one by 4 percentage points in the median, but by 19 to 28 in copper, TiN and AuAl₂, and in an earlier test by 38 in VN."}, "notes": ["The spectrum is that of independent particles, without local fields or spin–orbit coupling. The free electrons' damping isn't calculated, but taken as 0.1 eV. The transitions between bands are smeared by 0.1 eV, and their lifetimes, which would smooth peaks and dips, are left out.", "A reflectance is a flat surface's at normal incidence, and the colour is that of its mirror reflection in daylight. They and ε are means over polarisations. The film is free-standing and has that mean ε, and the sunlight is AM1.5G. The sphere is far smaller than the wavelength, and a value for a range is a mean over photon energy.", "The lowest plasmon is taken as the first energy at which ε₁ rises through zero with an ε₂ under 2, or under 5 if that zero is sharp. The strongest peak of energy loss can lie far higher. Over 8 eV ε₁ often grazes zero, so the plasmon can be many eV wide, and another zero could have counted. Its energy hasn't been tested against measurement."], "structure": {"cell": {"a": 5.432, "c": 26.72}, "sites": [["Y", "3a", 0, 0, 0], ["Y", "3a", 0, 0, 0.1261], ["Y", "3a", 0, 0, 0.5034], ["Nb", "3a", 0, 0, 0.6262], ["Al", "3a", 0, 0, 0.3136], ["Al", "3a", 0, 0, 0.8141], ["Al", "9b", 0.1662, 0.8338, 0.8997], ["Al", "9b", 0.1676, 0.8324, 0.3945]], "relaxed_in": "r²SCAN", "starting_structure": "a calculated one from the Alexandria database"}, "values": {"unscreened_plasma_energy_of_free_electrons_eV": 2.33, "least_unscreened_plasma_energy_over_polarisations_eV": 1.91, "polarisation_of_plasmon_and_onset": "across c", "lowest_plasmon_eV": 15.22, "interband_onset_eV": null, "reflectance_percent": {"450 nm": 56, "550 nm": 58, "633 nm": 59, "650 nm": 59}, "permittivity_at_633_nm": {"ε1": 3.3, "ε2": 30}, "interband_ε2": {"0.5 eV": 56, "0.75 eV": 46, "1 eV": 32, "1.25 eV": 33, "1.5 eV": 35, "2 eV": 30, "3 eV": 19, "5 eV": 10}, "colour_CIELAB": {"L*": 81, "a*": 0, "b*": 2, "C*": 2}, "sunlight_absorbed_by_an_opaque_piece_percent": 42, "daylight_through_a_10_nm_film_percent": 16, "width_of_hyperbolic_range_eV": 0.0, "absorption_of_a_small_sphere_in_water_um2_per_um3": {"400 to 700 nm": 11, "700 to 1350 nm": 3.5}, "mean_interband_ε2_from_800_to_2500_nm": 39}, "ground_state": {"method": "r²SCAN", "program": "dft", "energy_above_hull_meV_per_atom": 61, "magnetic_order": "none"}, "notes_on_the_results": {"notes": ["The free electrons' plasma energy is 2.33 eV (2.5 across c and 1.9 along c). The plasmon is given for light polarised across c, where the crystal conducts best. That polarisation's ε₁ first rises through zero at 0.27 eV, but with an ε₂ of 84 that is too damped to count as a plasmon. The lowest zero that is sharp, or has little loss, is the plasmon at 15.22 eV.", "For light polarised across c, the ε₂ of the transitions between bands is already over 1 at 0.3 eV, the lowest energy that is looked at, so no onset is given. A clear window, in which it stays under 1 just above the plasmon, is looked for only where the plasmon lies under 5 eV.", "The absorption of a small sphere of it in water has no strong, clear peak between 0.5 and 5 eV, but rises to 48 μm² per μm³ by 5 eV. The sphere's plasmon needs ε₁ near −3.5 and a small ε₂.", "From 2.28 eV to 2.36 eV, ε₁ is negative for one polarisation and positive for another. But to count as hyperbolic it has to be larger in size than ε₂ in both, and no such range is 0.05 eV wide. Within that stretch it comes nearest at 2.30 eV, where ε is −0.25 + 26i across c and 0.18 + 26i along c."]}, "run_times": {"this_property": ["r²SCAN single point with independent-particle optics (12 atoms, 256 k-points, 123 bands, k·p interpolation between the k-points): 77 s on 4 vCPUs (AMD EPYC)."]}}